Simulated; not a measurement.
{"formula": "Cu12Sb4S13", "space_group": "I-43m", "property": "relaxed structure and ground state", "method": {"name": "vdW-DF2", "program": "VASP 6.6.1", "in_general": "The crystal is relaxed with density functional theory in VASP, a plane-wave PAW code, using vdW-DF2, a nonlocal van der Waals functional, with spin. DFT starts from a learned potential's guess (PET-MAD or PET-OMat) where that lies near the starting structure, and from the starting structure too where the guess goes far. A few collinear magnetic orders are tried wherever a moment survives, and the relaxation keeps the starting symmetry unless such an order lowers it. All this is at 0 K, for perfectly ordered crystals, without zero-point energy, spin–orbit coupling or a Hubbard U. VASP gives the energies, forces and stresses, and our own optimiser moves the atoms and the cell, with the stress corrected for the finite cutoff.", "caveats": ["The ground state's runs didn't search the filling of the open d or f shell, so a state of lower energy, perhaps with a gap, may have been missed."]}, "structure": {"cell": {"a": 10.788}, "sites": [["Cu", "12d", 0.25, 0.5, 0], ["Cu", "12e", 0.2251, 0, 0], ["Sb", "8c", 0.232, 0.232, 0.232], ["S", "2a", 0, 0, 0], ["S", "24g", 0.1166, 0.1166, 0.6352]], "relaxed_in": "vdW-DF2", "starting_structure": "a measured one from the Crystallography Open Database", "before_relaxation": {"space_group": "I-43m", "cell": {"a": 10.329}, "sites": [["Cu", "12d", 0.25, 0.5, 0], ["Cu", "12e", 0.2178, 0, 0], ["Sb", "8c", 0.2313, 0.2313, 0.2313], ["S", "2a", 0, 0, 0], ["S", "24g", 0.116, 0.116, 0.6369]]}}, "values": {"volume_Å3_per_atom": 21.64, "density_g_per_cm3": 4.41, "formation_energy_eV_per_atom": -0.32, "band_gap_eV": 0.0, "magnetic_order": "ferromagnetic", "net_spin_moment_μB_per_formula_unit": 1.66, "largest_atomic_spin_moment_μB": 0.12}, "measured": ["Measured at 295 K: a = 10.329 Å (Pfitzner et al., Acta Crystallographica B, 1997; COD 2101864). The relaxed volume is 13.9% larger. In the measured cell, the relaxed fractional coordinates put every atom within 0.08 Å of its measured place."], "notes_on_the_results": {"notes": ["Relaxed Cu₁₂Sb₄S₁₃: space group I-43m, 29 atoms in the primitive cell, 21.64 Å³ per atom, 4.41 g/cm³", "Neighbours: Cu1 has 4 S at 2.40 Å [CuS₄ tetrahedron]. Cu2 has 3 S (2 at 2.33 and 1 at 2.43 Å) [distorted CuS₃ trigonal plane]. Sb has 3 S at 2.54 Å [SbS₃ trigonal pyramid]. S1 has 6 Cu at 2.43 Å. S2 has 3 Cu (1 at 2.33 and 2 at 2.40 Å) and 1 Sb at 2.54 Å. The shortest Cu–Cu distance is 3.43 Å and Cu–Sb 3.54 Å.", "Formation energy: −0.320 eV per atom, from fcc Cu (space group Fm-3m), rhombohedral Sb (space group R-3m) and orthorhombic S₈ (space group Fddd).", "Magnetism: undecided, since the lowest states are too close to rank with confidence. One has no moments, and the results here are for another, which is ferromagnetic, with a net moment of 1.66 μB per formula unit (μ₀M = 0.031 T). The moments within atomic spheres, whose radii are about 0.4 of each atom's shortest bond and so grow with it, are Cu1 0.12, Cu2 0.03, S2 0.04 μB. DFT often gives a metal weak moments that the real one lacks, so these may not be real.", "This is the lowest state found from two collinear starts. On the structure relaxed from parallel spins, rougher runs with fewer k-points give the states these energies in meV per magnetic atom: parallel, −1.1; no moments, 0. With the full k-points, and relaxed only where that promised a gain, the best other state lies 2.1 meV per magnetic atom higher. The atoms that count as magnetic here are half of the Cu.", "Band gap (vdW-DF2): none, so it is a metal. Its Fermi level lies about 0.1 eV below a gap of about 1.1 eV, with 2 holes between them for every 29 atoms. The density of states at the Fermi level, averaged over about 0.1 eV, is 0.82 per eV per atom. Its spin polarisation is 36%, in favour of the minority spin. It is on the verge of being a half-metal, and isn't counted as one: the majority spin has a gap of 1.19 eV, with the Fermi level within 0.05 eV of its lower edge."]}, "run_times": {"this_calculation": ["VASP, vdW-DF2 single point, 5 runs (29 atoms): from 1.8 min (2×2×2 k-mesh, spin-polarised, light settings) to 7.9 min (5×5×5 k-mesh, spin-polarised) on 32 vCPUs, summing to 18 min.", "The learned potential PET-OMat, finite-difference Hessian to precondition DFT's relaxation (29 atoms): 6 s on 4 vCPUs (Intel Xeon).", "VASP, vdW-DF2 relaxation (29 atoms, 32 k-points, 4 steps): 6.6 min on 32 vCPUs (AMD EPYC).", "VASP, vdW-DF2 single point with band energies (29 atoms, 5×5×5 k-mesh, bands at 29 k-points, spin-polarised): 48 min on 32 vCPUs (AMD EPYC).", "Together these used 39 vCPU-hours."]}}